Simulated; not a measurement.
{"formula": "C4H3Br3N2", "space_group": "P-1", "property": "Bader charges", "method": {"name": "r²SCAN+rVV10, with Bader's analysis of the density", "program": "our DFT code", "known_error": "In our tests on over 100 crystals, our DFT code's and VASP's mean charges of an element differed by 0.01 e in the median, and by about 0.3 e at most, in perchlorates, where our DFT code's match a calculation with all the electrons."}, "notes": ["Sites are numbered by element in the order of the structure's list, and are given only where an element's atoms differ by 0.05 e or more.", "A Bader charge is not an oxidation state: in a salt it's usually smaller, and in an alloy it also counts how the atoms share the space.", "Our own script averages the atoms' charges, and gives any maximum of the density on a bond between two like atoms of a non-metal or metalloid to those atoms.", "The remaining notes are on the crystal's structure and ground state.", "In a crystal of molecules, the gap in r²SCAN+rVV10 was typically 35 to 45% narrower than by G₀W₀ in our tests."], "values": {"mean_charges_e": {"C": 0.56, "H": 0.08, "N": -1.25, "Br": 0.01}, "charges_of_unlike_sites_e": {"C1": 0.47, "C2": 1.07, "C3": 0.38, "C4": 0.32, "C5": 1.08, "C6": 0.37, "C7": 0.47, "C8": 0.3, "N1": -1.28, "N2": -1.21, "N3": -1.28, "N4": -1.21, "Br1": -0.03, "Br2": 0.01, "Br3": 0.02, "Br4": 0.05, "Br5": -0.04, "Br6": 0.03}, "mean_basin_volumes_Å3": {"C": 8.4, "H": 6.4, "N": 13.3, "Br": 34.5}}, "structure": {"cell": {"a": 6.775, "b": 6.987, "c": 15.949, "alpha": 78.2, "beta": 83.35, "gamma": 89.29}, "sites": [["C", "2i", 0.0223, 0.2005, 0.1035], ["C", "2i", 0.0468, 0.2659, 0.9675], ["C", "2i", 0.1683, 0.7878, 0.9175], ["C", "2i", 0.1953, 0.685, 0.6139], ["C", "2i", 0.2379, 0.4098, 0.5326], ["C", "2i", 0.2711, 0.7049, 0.4537], ["C", "2i", 0.2955, 0.5667, 0.4036], ["C", "2i", 0.3124, 0.7181, 0.0608], ["H", "2i", 0.0924, 0.8055, 0.6012], ["H", "2i", 0.1282, 0.5732, 0.6669], ["H", "2i", 0.2994, 0.825, 0.1023], ["H", "2i", 0.3339, 0.7381, 0.6302], ["H", "2i", 0.4536, 0.74, 0.0198], ["H", "2i", 0.305, 0.5698, 0.0996], ["N", "2i", 0.1517, 0.7451, 0.0066], ["N", "2i", 0.1566, 0.234, 0.0316], ["N", "2i", 0.2326, 0.6012, 0.5377], ["N", "2i", 0.2749, 0.383, 0.4531], ["Br", "2i", 0.096, 0.1423, 0.2151], ["Br", "2i", 0.148, 0.3179, 0.8514], ["Br", "2i", 0.1955, 0.2108, 0.6304], ["Br", "2i", 0.2823, 0.9759, 0.4296], ["Br", "2i", 0.3472, 0.6084, 0.284], ["Br", "2i", 0.4094, 0.8205, 0.8485]], "relaxed_in": "r²SCAN+rVV10", "starting_structure": "a measured one from the Crystallography Open Database"}, "ground_state": {"method": "r²SCAN+rVV10", "program": "our DFT code", "energy_above_hull_meV_per_atom": 306, "magnetic_order": "none"}, "run_times": {"this_property": ["Our DFT code, r²SCAN+rVV10 single point with Bader charges (48 atoms, 60 k-points): 35 s on 16 vCPUs (Intel Xeon)."]}}